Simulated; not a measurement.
{"formula": "AgCd2InSe4", "space_group": "I-42m", "property": "large polarons", "method": {"name": "r²SCAN+rVV10, by Fröhlich's model and Feynman's solution of it, from the band masses, the Born charges and the vibrations at Γ, with the response to a field in r²SCAN", "program": "dft", "known_error": "In our tests on six simple semiconductors and halides, the electrons' coupling lay within 20% of the value that follows from measurements in five (listed by Devreese, arXiv:cond-mat/0004497) and was half of it in CuCl (whose measured phonon we took from memory), and holes, edges of d or f bands and compounds of Pb, Bi or Po weren't tested."}, "notes": ["Spin–orbit coupling is left out. Where an edge is made of the levels of In or Se, other than s levels, it can change that carrier's mass severalfold, and the other values change with the mass.", "Masses are in electron masses, at the polar phonons' energy from each band edge, and α is the Fröhlich coupling. The model leaves out short-range forces, which can trap a carrier whatever its α.", "The remaining notes are on the crystal's structure and ground state.", "r²SCAN+rVV10 puts Cu's and Ag's filled d levels too high, so such a compound's gap is typically 0.6 to 1.1 eV too narrow, and can close."], "caution": "Some of these results are doubtful; see the notes after them.", "values": {"electron_frohlich_coupling": 0.269, "electron_polaron_binding_meV": 6.7, "electron_polaron_mass_m_e": 0.084, "hole_frohlich_coupling": 0.62, "hole_polaron_binding_meV": 15, "hole_polaron_mass_m_e": 0.48, "mean_longitudinal_polar_phonon_meV": 25}, "structure": {"cell": {"a": 6.115, "c": 11.978}, "sites": [["Ag", "2a", 0, 0, 0], ["Cd", "4d", 0, 0.5, 0.25], ["In", "2b", 0, 0, 0.5], ["Se", "8i", 0.2468, 0.2468, 0.3769]], "relaxed_in": "r²SCAN+rVV10", "starting_structure": "a calculated one from the Alexandria database"}, "ground_state": {"method": "r²SCAN+rVV10", "program": "dft", "energy_above_hull_meV_per_atom": 1, "magnetic_order": "none"}, "notes_on_the_results": {"notes": ["ε∞ is 7.33 and ε₀ is 10.5, and 1/ε∞ − 1/ε₀, as a mean over directions, is 0.0408. The longitudinal polar modes that screen most lie between 21 and 28 meV.", "Electrons, at Γ: the conductivity mass is 0.080, and α uses ⟨√m⟩² = 0.078. Summed over the polar modes, α is 0.27, and with a mean phonon of 25 meV the length √(ħ/2mω) is 44.6 Å. The polaron is bound by 6.7 meV, and its mass is 0.084.", "Holes, at Γ: the conductivity mass is 0.41, and α uses ⟨√m⟩² = 0.42. Summed over the polar modes, α is 0.62, and with a mean phonon of 25 meV the length √(ħ/2mω) is 19.3 Å. The polaron is bound by 15.4 meV, and its mass is 0.48. With the band's anisotropy, the coupling adds to the polaron's mass, to first order, as α = 0.85 would in a round band. By direction and band, the masses run from about 0.077 to 0.83 or more, so one mass stands for them only roughly.", "Each band within 0.12 eV of an edge is calculated out to 0.4 Å⁻¹ from it, and interpolated smoothly between the calculated directions. The conductivity mass is from the carriers' mean squared speed in those bands, by Boltzmann's weights. Their kT is set to two fifths of the phonons' energy, so that a parabolic band's current would be carried at that energy.", "For the coupling and the range of masses, a band is taken as a parabola in each direction, which understates α and the polaron's mass where it flattens further out. Where it doesn't reach the phonons' energy, the parabola is fitted where it comes nearest to that, and is rough. In the coupling, a split-off band counts by its Boltzmann factor at 300 K, or is left out if it's over 0.04 eV away and flat in some direction. A polaron's mass is the conductivity mass times the factor that Feynman's whole solution gives for the ellipsoid that best fits its band.", "With so narrow a calculated gap, ε∞ and a light band's mass can be far off, and the polarons' values with them."]}, "run_times": {"this_property": ["r²SCAN+rVV10 finite-difference Γ-point phonons with their ground state (8 atoms, 200 k-points): 99 s on 16 vCPUs (AMD EPYC).", "r²SCAN DFPT permittivity and Born charges with their ground state (8 atoms, 200 k-points, further k-points of its own for the field's response): 26 s on 16 vCPUs (AMD EPYC).", "r²SCAN+rVV10 single point with band energies (8 atoms, 5×5×5 k-mesh, bands at 49 k-points): 36 s on 4 vCPUs (AMD EPYC).", "Together these used 36 vCPU-minutes."]}}